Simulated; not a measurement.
{"formula": "Ca2Ga3Al5", "space_group": "Ibam", "property": "optical response and colour of a metal", "method": {"name": "r²SCAN", "program": "dft", "known_error": "In our tests on 21 metals, its reflectance near 633 nm missed the measured one by 4 percentage points in the median, but by 19 to 28 in copper, TiN and AuAl₂, and in an earlier test by 38 in VN."}, "notes": ["The spectrum is that of independent particles, without local fields or spin–orbit coupling. The free electrons' damping isn't calculated, but taken as 0.1 eV. The transitions between bands are smeared by 0.1 eV, and their lifetimes, which would smooth peaks and dips, are left out.", "A reflectance is a flat surface's at normal incidence, and the colour is that of its mirror reflection in daylight. They and ε are means over polarisations. The film is free-standing and has that mean ε, and the sunlight is AM1.5G. The sphere is far smaller than the wavelength, and a value for a range is a mean over photon energy.", "The lowest plasmon is taken as the first energy at which ε₁ rises through zero with an ε₂ under 2, or under 5 if that zero is sharp. The strongest peak of energy loss can lie far higher. Over 8 eV ε₁ often grazes zero, so the plasmon can be many eV wide, and another zero could have counted. Its energy hasn't been tested against measurement."], "values": {"unscreened_plasma_energy_of_free_electrons_eV": 3.92, "least_unscreened_plasma_energy_over_polarisations_eV": 2.62, "polarisation_of_plasmon_and_onset": "along c", "lowest_plasmon_eV": 13.56, "interband_onset_eV": null, "reflectance_percent": {"450 nm": 63, "550 nm": 60, "633 nm": 58, "650 nm": 57}, "permittivity_at_633_nm": {"ε1": 8.6, "ε2": 32}, "interband_ε2": {"0.5 eV": 30, "0.75 eV": 36, "1 eV": 22, "1.25 eV": 25, "1.5 eV": 27, "2 eV": 32, "3 eV": 26, "5 eV": 4.9}, "colour_CIELAB": {"L*": 82, "a*": -1, "b*": -3, "C*": 3}, "sunlight_absorbed_by_an_opaque_piece_percent": 40, "daylight_through_a_10_nm_film_percent": 13, "width_of_hyperbolic_range_eV": 0.0, "absorption_of_a_small_sphere_in_water_um2_per_um3": {"400 to 700 nm": 8.7, "700 to 1350 nm": 4.0}, "mean_interband_ε2_from_800_to_2500_nm": 27}, "structure": {"cell": {"a": 10.907, "b": 12.199, "c": 6.088}, "sites": [["Ca", "8j", 0.2424, 0.1258, 0], ["Ga", "4a", 0, 0, 0.25], ["Ga", "8j", 0.1409, 0.3807, 0], ["Al", "4b", 0.5, 0, 0.25], ["Al", "8g", 0, 0.2617, 0.25], ["Al", "8j", 0.1313, 0.8719, 0]], "relaxed_in": "r²SCAN", "starting_structure": "a calculated one from the Alexandria database"}, "ground_state": {"method": "r²SCAN", "program": "dft", "energy_above_hull_meV_per_atom": 21, "magnetic_order": "none"}, "notes_on_the_results": {"notes": ["The free electrons' plasma energy is 3.92 eV (2.6 along a, 4.1 along b and 4.7 along c). The plasmon is given for light polarised along c, where the crystal conducts best. That polarisation's ε₁ first rises through zero at 1.16 eV, but with an ε₂ of 24 that is too damped to count as a plasmon. The lowest zero that is sharp, or has little loss, is the plasmon at 13.56 eV.", "Up to 8 eV, the mean ε₂ of the transitions between bands has a local peak of 33 at 2.1 eV. For light polarised along c, the ε₂ of the transitions between bands is already over 1 at 0.3 eV, the lowest energy that is looked at, so no onset is given. A clear window, in which it stays under 1 just above the plasmon, is looked for only where the plasmon lies under 5 eV.", "At 633 nm, depending on the polarisation, it reflects 61% along a, 55% along b and 57% along c, a contrast of 6 points.", "The absorption of a small sphere of it in water has no strong, clear peak between 0.5 and 5 eV, but rises to 72 μm² per μm³ by 5 eV. The sphere's plasmon needs ε₁ near −3.5 and a small ε₂.", "From 0.51 eV to 1.26 eV, ε₁ is negative for one polarisation and positive for another, and that is the widest of several such stretches. But to count as hyperbolic it has to be larger in size than ε₂ in both, and no such range is 0.05 eV wide. Within that stretch it comes nearest at 0.80 eV, where ε is 20 + 12i along a, −12 + 63i along b and −34 + 34i along c."]}, "run_times": {"this_property": ["r²SCAN single point with independent-particle optics (20 atoms, 144 k-points, 211 bands, k·p interpolation between the k-points): 87 s on 16 vCPUs (AMD EPYC)."]}}